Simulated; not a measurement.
{"formula": "FeBi2", "space_group": "I4/mcm", "property": "magnetic ground state among collinear orders", "method": {"name": "r²SCAN", "program": "dft", "known_error": "On metals of V to Ni other than oxides and halides in our tests, it told rightly whether a magnet has a net moment or is an antiferromagnet in 82 of 96, made strong magnets' net moments 14% too large on average, and gave moments to 13 of 22 that have no magnetic order. Its competing phases and elements may have used one too. Put on one zero, their energies agreed within 0.13 meV per atom in nine of ten, but about one magnetic run in fifty ended in another state."}, "notes": ["The moments are spins alone, and a site's is that within a sphere whose radius is about 0.4 of its atom's shortest bond.", "The values with spin–orbit coupling rest on a further run, with no atom moved and the spins started along c. All the others leave it out.", "r²SCAN can give a metal moments that are too large, or that the real one lacks, and can choose the wrong order."], "caution": "Some of these results are doubtful; see the notes after them.", "structure": {"cell": {"a": 7.178, "c": 5.566}, "sites": [["Fe", "4a", 0, 0, 0.25], ["Bi", "8h", 0.1651, 0.6651, 0]], "relaxed_in": "r²SCAN", "starting_structure": "a calculated one from the Open Quantum Materials Database"}, "values": {"magnetic_order": "antiferromagnetic", "kind_of_order_is_decided_in_this_method": true, "net_moment_μB_per_formula_unit": 0.0, "site_moments_μB": {"Fe": [2.98, -2.98], "Bi": [0.05, -0.05, 0.0]}, "with_spin_orbit": {"sizes_of_spin_moments_μB": {"Fe": 2.98}}, "without_it_on_the_same_k_points": {"sizes_of_spin_moments_μB": {"Fe": 2.97}}, "list_of_orders": [{"order": "parallel spins", "energy_meV_per_magnetic_atom": 0}, {"order": "spins opposed in none of the Fe–Fe pairs at 2.85 Å and all at 4.98 Å", "energy_meV_per_magnetic_atom": 0.3}, {"order": "the ground state's order (spins opposed in none of the Fe–Fe pairs at 2.85 Å and half at 4.98 Å)", "energy_meV_per_magnetic_atom": 1.6}, {"order": "spins opposed in half of the Fe–Fe pairs at 2.85 Å and all at 4.98 Å", "energy_meV_per_magnetic_atom": 37}, {"order": "spins opposed in all of the Fe–Fe pairs at 2.85 Å and all at 4.98 Å", "energy_meV_per_magnetic_atom": 97}]}, "ground_state": {"method": "r²SCAN", "program": "dft", "energy_above_hull_meV_per_atom": 360}, "notes_on_the_results": {"notes": ["By their coarse meshes of k-points, the list's energies can be several meV off.", "Spins are parallel out to 2.78 Å, and opposed in half of the Fe–Fe pairs at 5.08 Å and in none at 5.57 Å. The spins form alternating (110) layers, 5.1 Å apart.", "This is the lowest state found from 11 collinear starts. The list's distances and energies, per Fe, are from rougher runs with fewer k-points, on the structure relaxed from parallel spins. With the two compared states relaxed and with the full k-points, this state lies 16.0 meV per Fe below parallel spins. The list leaves out further states, from +39 up.", "In its magnetic order, a distortion strains the crystal by up to 1.9%, which is averaged out in the structure that is given."]}}